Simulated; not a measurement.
{"formula": "Sr2RhO4", "space_group": "I4/mmm", "property": "dilute substitutional solute", "of": {"solute": "Al"}, "method": {"name": "r²SCAN supercell, relaxed in a fixed cell and corrected for its strain", "program": "dft", "known_error": "In pure non-magnetic metals, plain r²SCAN missed 22 measured heats of solution by 0.13 eV on average and up to 0.5, 32 changes of volume by 0.6 Å³ and up to 3.8, with transition metals' the worst, and 18 bindings with a vacancy by 0.07 eV and up to 0.2, and all three heats at saturation were 0.3 to 0.7 eV too high; no compound was checked; no magnet was checked in this functional."}, "notes": ["One atom of Al took the place of one of Rh or Sr or O in a ferromagnetic supercell of 63 atoms that repeats every 10.4 Å, and the atoms were relaxed in the fixed cell. Each of four unlike sites was calculated.", "An element's sites are numbered in the order in which the structure lists them.", "The remaining notes are on the crystal's structure and ground state.", "A real form can lie above another if it is made at high pressure or temperature. DFT can also misrank two forms, as r²SCAN puts rutile above anatase, and hcp Co above bcc.", "Without a U, r²SCAN can turn an insulating oxide or halide with moments into a metal.", "r²SCAN can give a metal moments that are too large, or that the real one lacks, and can choose the wrong order."], "caution": "The crystal's structure or ground state is in some doubt; see the notes after the results.", "structure": {"cell": {"a": 3.889, "c": 12.643}, "sites": [["Sr", "4e", 0, 0, 0.3545], ["Rh", "2a", 0, 0, 0], ["O", "4c", 0, 0.5, 0], ["O", "4e", 0, 0, 0.162]], "relaxed_in": "r²SCAN", "starting_structure": "a calculated one from the Materials Project"}, "values": {"replaces": "Rh", "heat_of_solution_from_its_element_eV": -7.33, "chemical_potential_of_the_replaced_atom_for_that_heat_from_its_element_eV": -1.28, "heat_of_solution_at_saturation_eV": -0.02, "change_of_volume_Å3_per_solute_atom": -7.0}, "ground_state": {"method": "r²SCAN", "program": "dft", "energy_above_hull_meV_per_atom": 12, "magnetic_order": "ferromagnetic", "kind_of_order_is_decided_in_this_method": false}, "notes_on_the_results": {"notes": ["Its heat of solution on Rh is −7.33 eV, counted from fcc Al (space group Fm-3m), so dissolving it gives off heat. By these energies the host can't form from its gas at 1000 K and 1 bar, so that is in the growth that needs the least of it, with a chemical potential, counted from the element at 0 K, of −1.28 eV for Rh, in equilibrium with solid Sr₄RhO₆ from the Materials Project and solid Sr₆Rh₅O₁₅ from the Materials Project. The heat would be −4.41 eV on Sr, −0.31 eV on O2 and 0.12 eV on O1. At saturation the heat on Rh is −0.02 eV, with chemical potentials, counted from the elements at 0 K, of −7.31 eV for Al and −1.28 eV for Rh, in equilibrium with solid Sr₄RhO₆ from the Materials Project, solid Sr₆Rh₅O₁₅ from the Materials Project and solid Sr₈AlRh₃O₁₆ (structure by analogy). That heat depends on how stable solid Sr₈AlRh₃O₁₆ really is, for which only a predicted structure was used. With little or no cost even then, it may dissolve far beyond the dilute limit, or form a compound that isn't listed.", "With the Al on Rh, relaxing moves the nearest atoms: 6 O by up to 0.13 Å inwards. The Al stays on the site, and as nearest neighbours has 6 O at 1.91 to 1.95 Å. By the cell's stress and the host's bulk modulus, each atom of Al would shrink the crystal by 7.0 Å³, or 51% of a mean atom's volume. For the fixed cell's strain, 0.02 eV has been taken off its energy there. The solute is set against the supercell relaxed without it, which lies 0.03 eV under the undistorted crystal. The Al has next to no moment. It changes the crystal's net moment by −0.58 μB.", "On Sr the Al would change the volume by −3.1 Å³, and has 9 O at 1.75 to 3.20 Å and 4 Rh at 3.07 Å. On O1 it would change the volume by +10.4 Å³, ends 1.56 Å off the site, and has 4 O at 1.81 to 1.95 Å.", "With the Al on O2, a check fails. Of the 19 atoms over 5.1 Å away, it moves 1 by more than the 0.5 Å that is allowed. The largest such move is O's 0.50 Å, so the supercell may be too small for it, or the crystal unstable. That bears only on a much dearer site's figure.", "No site between the atoms was calculated. Each cell was relaxed again after the Al had been pushed 0.3 Å off its place, so that no symmetry could hold it. That lowered the cell's energy by 0.05 eV for the lone Al on Rh, 5.55 eV for the lone Al on O2 and 5.70 eV for the lone Al on O1, and the results above are for those forms. A lower form may still have been missed. Zero-point motion and the entropy of vibrations are left out.", "The remaining notes are on the crystal's structure and ground state.", "The crystal lies 12 meV per atom above another structure of this formula, one from the Materials Project in space group I4_1/acd.", "The magnetic order is undecided, since the lowest states are too close to rank with confidence.", "The ground state leaves out spin–orbit coupling, which is strong on Rh, and can change or remove the moments, and with them the order and any gap."]}, "run_times": {"this_property": ["Choice of a supercell: 2 s on 16 vCPUs (AMD EPYC).", "r²SCAN single point, 14 runs (spin-polarised): from 6 s (7 atoms, 1,728 k-points) to 27 min (63 atoms, 192 k-points) on 16 vCPUs, summing to 1.9 h.", "r²SCAN relaxation in a fixed cell, 16 runs (63 atoms, 3×3×3 k-mesh, spin-polarised): from 33 s (6 steps) to 20 min (36 steps) on 16 vCPUs, summing to 73 min.", "Together these used 50 vCPU-hours.", "Its runs, timed or not, include those on the perfect crystal, but not any shared ones behind its elements' energies and its competing phases."]}}